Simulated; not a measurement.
{"formula": "Bi2NiScO6", "space_group": "Pc", "property": "band gap and magnetic moments under pressure", "method": {"name": "r²SCAN+U (U = 2.4 eV on Ni), from cells of slightly less and more volume with the shape and atoms relaxed, at 0 K", "program": "dft", "known_error": "In our tests of r²SCAN on nine mostly stiff crystals without moments, the gap's dE/d ln V was on average 1.0 eV from the measured one and its dE/dP 7 meV per GPa, though a soft crystal's error per GPa can be many times that, and those tests say nothing of a magnet's slopes."}, "notes": ["The slopes leave out spin–orbit coupling, which can change them.", "The remaining notes are on the crystal's structure and ground state.", "In our tests on oxides of divalent Mn or Ni, the gap in r²SCAN with a U was mostly too narrow, by up to 1.8 eV.", "r²SCAN+U can choose the wrong magnetic order, or give one to a crystal that really has none."], "values": {"gap_slope_with_pressure_meV_per_GPa": -11.3, "gap_slope_with_log_volume_eV": 1.58, "least_direct_gap_slope_with_log_volume_eV": 1.42, "log_moment_slope_with_log_volume": 0.86, "hydrostatic_bulk_modulus_GPa": 140}, "structure": {"cell": {"a": 5.439, "b": 5.808, "c": 9.57, "beta": 124.55}, "sites": [["Bi", "2a", 0, 0.1926, 0], ["Bi", "2a", 0.4558, 0.2934, 0.4772], ["Ni", "2a", 0.7171, 0.255, 0.2279], ["Sc", "2a", 0.2192, 0.2488, 0.7326], ["O", "2a", 0.0838, 0.0745, 0.269], ["O", "2a", 0.3388, 0.4399, 0.1768], ["O", "2a", 0.4477, 0.0374, 0.6558], ["O", "2a", 0.5966, 0.2895, 0.9811], ["O", "2a", 0.8481, 0.1955, 0.4745], ["O", "2a", 0.9465, 0.4209, 0.7888]], "relaxed_in": "r²SCAN+U (U = 2.4 eV on Ni)", "starting_structure": "a calculated one from the Alexandria database"}, "ground_state": {"method": "r²SCAN+U", "program": "dft", "energy_above_hull_meV_per_atom": 85, "band_gap_eV": 0.38, "band_gap_with_spin_orbit_eV": 0.38, "magnetic_order": "antiferromagnetic"}, "notes_on_the_results": {"notes": ["With 1% less and more volume (steps of 0.01 in ln V), and the shape and atoms relaxed, in the same magnetic order, the pressure changes by +1.43 and −1.36 GPa, which is a bulk modulus of 140 GPa. Each 1% of volume changes a by 0.34%, b by 0.31% and c by 0.34%, and the angles too.", "The r²SCAN+U gap changes by −16 meV when squeezed and by +15 meV when stretched, so dE/d ln V is 1.58 eV and dE/dP is −11.3 meV per GPa.", "The least direct gap changes by −15 meV when squeezed and by +14 meV when stretched, so its dE/d ln V is 1.42 eV and its dE/dP is −10.2 meV per GPa.", "The integral of the spin density's size, which is 0.28 μB per atom, changes by −0.90% when squeezed and by +0.81% when stretched, so d ln m/d ln V is 0.86.", "The remaining notes are on the crystal's structure and ground state.", "The crystal's relaxation began in space group P2_1/c with 20 atoms in the primitive cell, and didn't keep that symmetry.", "Against the structure on which the magnetic orders were first compared, the lowest one's relaxation shifts atoms by up to 0.21 Å."]}, "run_times": {"this_property": ["r²SCAN+U relaxation in a fixed cell, 7 runs (40 atoms, 90 k-points, spin-polarised): from 2.6 min (1 step) to 11 min (9 steps) on 16 vCPUs (AMD EPYC), summing to 53 min.", "r²SCAN+U single point, 3 runs (20 atoms, spin-polarised): from 40 s (150 k-points) to 54 s (160 k-points) on 16 vCPUs (AMD EPYC), summing to 2.4 min.", "r²SCAN+U single point with band energies, 3 runs (20 atoms, bands at 89 k-points, spin-polarised): from 65 s (160 k-points) to 78 s (150 k-points) on 16 vCPUs (AMD EPYC), summing to 3.5 min.", "Together these used 16 vCPU-hours."]}}